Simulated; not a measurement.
{"formula": "TcTeS", "space_group": "F-43m", "property": "optical response and colour of a metal", "method": {"name": "r²SCAN", "program": "dft", "known_error": "In our tests on 21 metals, its reflectance near 633 nm missed the measured one by 4 percentage points in the median, but by 19 to 28 in copper, TiN and AuAl₂, and in an earlier test by 38 in VN."}, "notes": ["The spectrum is that of independent particles, without local fields or spin–orbit coupling. The free electrons' damping isn't calculated, but taken as 0.1 eV. The transitions between bands are smeared by 0.1 eV, and their lifetimes, which would smooth peaks and dips, are left out.", "A reflectance is a flat surface's at normal incidence, and the colour is that of its mirror reflection in daylight. They and ε are means over polarisations. The film is free-standing and has that mean ε, and the sunlight is AM1.5G. The sphere is far smaller than the wavelength, and a value for a range is a mean over photon energy. The dip is the lowest clear local minimum from 390 to 750 nm, and its place is only rough."], "caution": "Some of these results are doubtful; see the notes after them.", "structure": {"cell": {"a": 10.134}, "sites": [["Tc", "16e", 0.097, 0.097, 0.097], ["Te", "16e", 0.3711, 0.3711, 0.3711], ["S", "16e", 0.8726, 0.8726, 0.8726]], "relaxed_in": "r²SCAN", "starting_structure": "a guess, made by putting other elements into another crystal's structure, and relaxing or resizing it with learned potentials"}, "values": {"unscreened_plasma_energy_of_free_electrons_eV": null, "lowest_plasmon_eV": null, "interband_onset_eV": 0.3, "reflectance_percent": {"450 nm": 48, "550 nm": 39, "633 nm": 46, "650 nm": 46}, "permittivity_at_633_nm": {"ε1": 13, "ε2": 17}, "dip_in_reflectance": {"wavelength_nm": 540, "reflectance_percent": 39}, "interband_ε2": {"0.5 eV": 4.3, "0.75 eV": 4.8, "1 eV": 7.8, "1.25 eV": 14, "1.5 eV": 15, "2 eV": 17, "3 eV": 17, "5 eV": 8.4}, "colour_CIELAB": {"L*": 71, "a*": 5, "b*": -5, "C*": 7}, "sunlight_absorbed_by_an_opaque_piece_percent": 55, "daylight_through_a_10_nm_film_percent": 30, "absorption_of_a_small_sphere_in_water_um2_per_um3": {"400 to 700 nm": 9.0, "700 to 1350 nm": 2.6}, "mean_interband_ε2_from_800_to_2500_nm": 9.3}, "ground_state": {"method": "r²SCAN", "program": "dft", "energy_above_hull_meV_per_atom": 0, "magnetic_order": "none"}, "notes_on_the_results": {"notes": ["In this method it is a semimetal, whose few free carriers depend on how the Fermi level is smeared. Their plasma energy comes out about 0.3 eV, which is too rough to count as a value, and the plasmon gets none either.", "Up to 8 eV, the mean ε₂ of the transitions between bands has local peaks of 16 at 1.9 eV, 20 at 2.7 eV, 13 at 4.0 eV and 10 at 5.6 eV. It first reaches 1 at 0.30 eV.", "Between 0.5 and 5 eV, a small sphere of it in water absorbs with its most prominent peak at 3.53 eV, where its cross-section for each volume is 28 μm² per μm³ and ε is 1.8 + 11i. By 5 eV that cross-section has risen further, to 60. The sphere's plasmon needs ε₁ near −3.5 and a small ε₂.", "The remaining notes are on the crystal's structure and ground state.", "The ground state's bands, in r²SCAN, touch or overlap only slightly, and that functional can close a real gap."]}, "run_times": {"this_property": ["r²SCAN single point with independent-particle optics (12 atoms, 6×6×6 k-mesh, 169 bands, k·p interpolation between the k-points): 78 s on 4 vCPUs (Intel Xeon)."]}}